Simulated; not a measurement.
{"material": "amorphous Ba₂Ga₂O₅ on 4H-SiC", "family": "amorphous insulators on GaN and silicon carbide", "design": {"channel": "4H-SiC", "host": "Ba", "guest": "Ga", "share": 0.5, "nitrogen": 0}, "what": "one periodic stack of amorphous Ba₂Ga₂O₅ and 4H-SiC(0001), with two interfaces", "formula": "Ba22Ga22C120H24O67Si120", "method": "Quenched from the melt with the learned potential PET-MAD, and partly relaxed in r²SCAN with the channel's inner planes held. The barriers use this stack's line-up, HSE06 edges for the channel, and dielectric-dependent PBE0 edges for the vibrating glass. The channel is two mirrored halves, whose backs are capped with hydrogen and face each other across a gap.", "check_against_measurements": {"summary": "Barriers for holes were compared with 18 photoemission values from three groups, mostly of simple oxides on GaN. A change of insulator within one group's values was 0.63 eV off, against 1.03 eV for predicting no change, but among the metal oxides alone it was hardly better than predicting no change. Barriers for electrons failed the same check (1.6 eV off, no better than no change), and oxynitrides, the interface's own dipole and the other properties are unchecked.", "properties": {"barrier for holes": {"bar": "missed, with an error in a change of 0.63 eV, where 0.5 was allowed and predicting no change gives 1.03", "least_change_taken_as_resolved": "0.65 eV"}}, "failed": {"barrier for electrons": "an error in a change of 1.63 eV, against a bar of 0.50 and 1.60 for predicting no change"}}, "known_limit": "Against 12 measured cases on GaN and SiC, ten of this method's conduction edges were within about 0.8 eV, as often high as low. MgO's was about 3 eV too low, and that of an oxide of Al and Ti 1.5 eV too high. So a change in the barrier for electrons between insulators was no better than predicting none.", "caveats": ["By our own rule, a cell is partly crystallised if its cations' strongest Bragg peak is over half a perfect crystal's. Glassy ones have 0.15 to 0.4 of it, and some lie between.", "The hybrid's gaps of these glasses can miss those of real films by about 2 eV either way. Silica's is 9.9 eV against a measured 8.9 (Afanas'ev and Stesmans, 2000), and MgO's barriers on GaN are 2.3 eV for holes and 0.1 for electrons, against a measured 1.2 and 2.8 (Supardan and colleagues, 2019)."], "quench_ps": 13.8, "partly_crystallised": false, "strongest_bragg_peak_of_the_cations": 0.293, "barriers_ev": {"electrons": 0.087, "holes": 1.894}, "r2scan_gap_at_one_k_point_ev": 2.066, "largest_force_left_ev_angstrom": 0.124, "structure_from_learned_potential": {"lattice_angstrom": [[9.228, 5.328, 0.0], [-9.228, 5.328, 0.0], [0.0, 0.0, 49.097]], "sites_fractional": [["Si", 0.9976, 0.5042, 0.5561], ["Si", 0.1655, 0.8341, 0.5589], ["Si", 0.001, 0.0029, 0.5602], ["Si", 0.1677, 0.3338, 0.5567], ["Si", 0.3321, 0.667, 0.5577], ["Si", 0.3354, 0.1693, 0.5589], ["Si", 0.4984, 0.5014, 0.5583], ["Si", 0.6689, 0.8398, 0.559], ["Si", 0.5039, 0.004, 0.5583], ["Si", 0.6667, 0.3317, 0.5579], ["Si", 0.8274, 0.6673, 0.5581], ["Si", 0.8387, 0.1739, 0.5569], ["C", 0.1666, 0.6692, 0.5449], ["C", 0.334, 0.0007, 0.5466], ["C", 0.1681, 0.167, 0.5458], ["C", 0.3337, 0.5018, 0.5448], ["C", 0.4997, 0.8349, 0.5461], ["C", 0.5009, 0.3352, 0.5455], ["C", 0.6648, 0.6704, 0.546], ["C", 0.8355, 0.0036, 0.5455], ["C", 0.6681, 0.1677, 0.5444], ["C", 0.8305, 0.5019, 0.5453], ["C", 0.998, 0.8333, 0.5463], ["C", 0.0028, 0.3394, 0.5446], ["Si", 0.1667, 0.6673, 0.5066], ["Si", 0.3334, 0.0001, 0.5074], ["Si", 0.1669, 0.1663, 0.5072], ["Si", 0.3335, 0.5003, 0.5067], ["Si", 0.5001, 0.8338, 0.5071], ["Si", 0.4998, 0.3334, 0.5071], ["Si", 0.6665, 0.6677, 0.5071], ["Si", 0.8337, 0.0003, 0.5072], ["Si", 0.6665, 0.1664, 0.5066], ["Si", 0.8326, 0.5004, 0.5067], ["Si", 0.9995, 0.8334, 0.5074], ["Si", 0.0005, 0.3343, 0.5063], ["C", 0.1667, 0.5, 0.4942], ["C", 0.3333, 0.8333, 0.4942], ["C", 0.1667, 1.0, 0.4942], ["C", 0.3333, 0.3333, 0.4942], ["C", 0.5, 0.6667, 0.4942], ["C", 0.5, 0.1667, 0.4942], ["C", 0.6667, 0.5, 0.4942], ["C", 0.8333, 0.8333, 0.4942], ["C", 0.6667, 1.0, 0.4942], ["C", 0.8333, 0.3333, 0.4942], ["C", 0.0, 0.6667, 0.4942], ["C", 0.0, 0.1667, 0.4942], ["Si", 0.1667, 0.5, 0.4556], ["Si", 0.3333, 0.8333, 0.4556], ["Si", 0.1667, 1.0, 0.4556], ["Si", 0.3333, 0.3333, 0.4556], ["Si", 0.5, 0.6667, 0.4556], ["Si", 0.5, 0.1667, 0.4556], ["Si", 0.6667, 0.5, 0.4556], ["Si", 0.8333, 0.8333, 0.4556], ["Si", 0.6667, 1.0, 0.4556], ["Si", 0.8333, 0.3333, 0.4556], ["Si", 0.0, 0.6667, 0.4556], ["Si", 0.0, 0.1667, 0.4556], ["C", 0.1667, 0.6667, 0.4428], ["C", 0.3333, 0.0, 0.4428], ["C", 0.1667, 0.1667, 0.4428], ["C", 0.3333, 0.5, 0.4428], ["C", 0.5, 0.8333, 0.4428], ["C", 0.5, 0.3333, 0.4428], ["C", 0.6667, 0.6667, 0.4428], ["C", 0.8333, 0.0, 0.4428], ["C", 0.6667, 0.1667, 0.4428], ["C", 0.8333, 0.5, 0.4428], ["C", 0.0, 0.8333, 0.4428], ["C", 0.0, 0.3333, 0.4428], ["Si", 0.1667, 0.6667, 0.4043], ["Si", 0.3333, 0.0, 0.4043], ["Si", 0.1667, 0.1667, 0.4043], ["Si", 0.3333, 0.5, 0.4043], ["Si", 0.5, 0.8333, 0.4043], ["Si", 0.5, 0.3333, 0.4043], ["Si", 0.6667, 0.6667, 0.4043], ["Si", 0.8333, 0.0, 0.4043], ["Si", 0.6667, 0.1667, 0.4043], ["Si", 0.8333, 0.5, 0.4043], ["Si", 0.0, 0.8333, 0.4043], ["Si", 0.0, 0.3333, 0.4043], ["C", 1.0, 0.5, 0.3916], ["C", 0.1667, 0.8333, 0.3916], ["C", 0.0, 0.0, 0.3916], ["C", 0.1667, 0.3333, 0.3916], ["C", 0.3333, 0.6667, 0.3916], ["C", 0.3333, 0.1667, 0.3916], ["C", 0.5, 0.5, 0.3916], ["C", 0.6667, 0.8333, 0.3916], ["C", 0.5, 1.0, 0.3916], ["C", 0.6667, 0.3333, 0.3916], ["C", 0.8333, 0.6667, 0.3916], ["C", 0.8333, 0.1667, 0.3916], ["Si", 1.0, 0.5, 0.353], ["Si", 0.1667, 0.8333, 0.353], ["Si", 0.0, 0.0, 0.353], ["Si", 0.1667, 0.3333, 0.353], ["Si", 0.3333, 0.6667, 0.353], ["Si", 0.3333, 0.1667, 0.353], ["Si", 0.5, 0.5, 0.353], ["Si", 0.6667, 0.8333, 0.353], ["Si", 0.5, 1.0, 0.353], ["Si", 0.6667, 0.3333, 0.353], ["Si", 0.8333, 0.6667, 0.353], ["Si", 0.8333, 0.1667, 0.353], ["C", 0.1667, 0.6667, 0.3402], ["C", 0.3333, 0.0, 0.3402], ["C", 0.1667, 0.1667, 0.3402], ["C", 0.3333, 0.5, 0.3402], ["C", 0.5, 0.8333, 0.3402], ["C", 0.5, 0.3333, 0.3402], ["C", 0.6667, 0.6667, 0.3402], ["C", 0.8333, 0.0, 0.3402], ["C", 0.6667, 0.1667, 0.3402], ["C", 0.8333, 0.5, 0.3402], ["C", 0.0, 0.8333, 0.3402], ["C", 0.0, 0.3333, 0.3402], ["H", 0.1667, 0.6667, 0.3184], ["H", 0.3333, 0.0, 0.3184], ["H", 0.1667, 0.1667, 0.3184], ["H", 0.3333, 0.5, 0.3184], ["H", 0.5, 0.8333, 0.3184], ["H", 0.5, 0.3333, 0.3184], ["H", 0.6667, 0.6667, 0.3184], ["H", 0.8333, 0.0, 0.3184], ["H", 0.6667, 0.1667, 0.3184], ["H", 0.8333, 0.5, 0.3184], ["H", 0.0, 0.8333, 0.3184], ["H", 0.0, 0.3333, 0.3184], ["Si", 0.0004, 0.4992, 0.9972], ["Si", 0.1671, 0.8321, 0.9995], ["Si", 0.0007, 0.0039, 0.0008], ["Si", 0.1697, 0.3375, 0.001], ["Si", 0.3323, 0.6697, 0.0001], ["Si", 0.3343, 0.1691, 0.9975], ["Si", 0.5009, 0.5038, 0.9989], ["Si", 0.6687, 0.8405, 0.9985], ["Si", 0.499, 0.0014, 0.0115], ["Si", 0.6628, 0.3358, 0.9982], ["Si", 0.8346, 0.6685, 0.999], ["Si", 0.8338, 0.1693, 0.9992], ["C", 0.1658, 0.6673, 0.0124], ["C", 0.331, 0.0012, 0.0129], ["C", 0.169, 0.1691, 0.0126], ["C", 0.336, 0.5051, 0.0132], ["C", 0.5002, 0.8339, 0.0137], ["C", 0.4983, 0.3356, 0.012], ["C", 0.6682, 0.671, 0.0115], ["C", 0.8336, 0.0033, 0.0128], ["C", 0.6669, 0.1703, 0.0131], ["C", 0.8327, 0.5003, 0.0114], ["C", 0.0015, 0.8351, 0.0126], ["C", 0.0001, 0.3344, 0.0125], ["Si", 0.1654, 0.6657, 0.0508], ["Si", 0.3312, 0.0003, 0.0522], ["Si", 0.1674, 0.1676, 0.051], ["Si", 0.3336, 0.5005, 0.0513], ["Si", 0.5001, 0.8316, 0.0524], ["Si", 0.4996, 0.3345, 0.0505], ["Si", 0.6674, 0.6673, 0.0505], ["Si", 0.8339, 0.0006, 0.0511], ["Si", 0.6686, 0.1692, 0.0522], ["Si", 0.8332, 0.5004, 0.0503], ["Si", 0.9997, 0.8328, 0.051], ["Si", 0.0002, 0.3336, 0.0508], ["C", 0.1667, 0.5, 0.064], ["C", 0.3333, 0.8333, 0.064], ["C", 0.1667, 1.0, 0.064], ["C", 0.3333, 0.3333, 0.064], ["C", 0.5, 0.6667, 0.064], ["C", 0.5, 0.1667, 0.064], ["C", 0.6667, 0.5, 0.064], ["C", 0.8333, 0.8333, 0.064], ["C", 0.6667, 1.0, 0.064], ["C", 0.8333, 0.3333, 0.064], ["C", 0.0, 0.6667, 0.064], ["C", 0.0, 0.1667, 0.064], ["Si", 0.1667, 0.5, 0.1026], ["Si", 0.3333, 0.8333, 0.1026], ["Si", 0.1667, 1.0, 0.1026], ["Si", 0.3333, 0.3333, 0.1026], ["Si", 0.5, 0.6667, 0.1026], ["Si", 0.5, 0.1667, 0.1026], ["Si", 0.6667, 0.5, 0.1026], ["Si", 0.8333, 0.8333, 0.1026], ["Si", 0.6667, 1.0, 0.1026], ["Si", 0.8333, 0.3333, 0.1026], ["Si", 0.0, 0.6667, 0.1026], ["Si", 0.0, 0.1667, 0.1026], ["C", 0.1667, 0.6667, 0.1154], ["C", 0.3333, 0.0, 0.1154], ["C", 0.1667, 0.1667, 0.1154], ["C", 0.3333, 0.5, 0.1154], ["C", 0.5, 0.8333, 0.1154], ["C", 0.5, 0.3333, 0.1154], ["C", 0.6667, 0.6667, 0.1154], ["C", 0.8333, 0.0, 0.1154], ["C", 0.6667, 0.1667, 0.1154], ["C", 0.8333, 0.5, 0.1154], ["C", 0.0, 0.8333, 0.1154], ["C", 0.0, 0.3333, 0.1154], ["Si", 0.1667, 0.6667, 0.1539], ["Si", 0.3333, 0.0, 0.1539], ["Si", 0.1667, 0.1667, 0.1539], ["Si", 0.3333, 0.5, 0.1539], ["Si", 0.5, 0.8333, 0.1539], ["Si", 0.5, 0.3333, 0.1539], ["Si", 0.6667, 0.6667, 0.1539], ["Si", 0.8333, 0.0, 0.1539], ["Si", 0.6667, 0.1667, 0.1539], ["Si", 0.8333, 0.5, 0.1539], ["Si", 0.0, 0.8333, 0.1539], ["Si", 0.0, 0.3333, 0.1539], ["C", 1.0, 0.5, 0.1666], ["C", 0.1667, 0.8333, 0.1666], ["C", 0.0, 0.0, 0.1666], ["C", 0.1667, 0.3333, 0.1666], ["C", 0.3333, 0.6667, 0.1666], ["C", 0.3333, 0.1667, 0.1666], ["C", 0.5, 0.5, 0.1666], ["C", 0.6667, 0.8333, 0.1666], ["C", 0.5, 1.0, 0.1666], ["C", 0.6667, 0.3333, 0.1666], ["C", 0.8333, 0.6667, 0.1666], ["C", 0.8333, 0.1667, 0.1666], ["Si", 1.0, 0.5, 0.2051], ["Si", 0.1667, 0.8333, 0.2051], ["Si", 0.0, 0.0, 0.2051], ["Si", 0.1667, 0.3333, 0.2051], ["Si", 0.3333, 0.6667, 0.2051], ["Si", 0.3333, 0.1667, 0.2051], ["Si", 0.5, 0.5, 0.2051], ["Si", 0.6667, 0.8333, 0.2051], ["Si", 0.5, 1.0, 0.2051], ["Si", 0.6667, 0.3333, 0.2051], ["Si", 0.8333, 0.6667, 0.2051], ["Si", 0.8333, 0.1667, 0.2051], ["C", 0.1667, 0.6667, 0.218], ["C", 0.3333, 0.0, 0.218], ["C", 0.1667, 0.1667, 0.218], ["C", 0.3333, 0.5, 0.218], ["C", 0.5, 0.8333, 0.218], ["C", 0.5, 0.3333, 0.218], ["C", 0.6667, 0.6667, 0.218], ["C", 0.8333, 0.0, 0.218], ["C", 0.6667, 0.1667, 0.218], ["C", 0.8333, 0.5, 0.218], ["C", 0.0, 0.8333, 0.218], ["C", 0.0, 0.3333, 0.218], ["H", 0.1667, 0.6667, 0.2398], ["H", 0.3333, 0.0, 0.2398], ["H", 0.1667, 0.1667, 0.2398], ["H", 0.3333, 0.5, 0.2398], ["H", 0.5, 0.8333, 0.2398], ["H", 0.5, 0.3333, 0.2398], ["H", 0.6667, 0.6667, 0.2398], ["H", 0.8333, 0.0, 0.2398], ["H", 0.6667, 0.1667, 0.2398], ["H", 0.8333, 0.5, 0.2398], ["H", 0.0, 0.8333, 0.2398], ["H", 0.0, 0.3333, 0.2398], ["Ba", 0.9711, 0.1459, 0.7856], ["O", 0.8161, 0.6564, 0.5928], ["O", 0.9292, 0.6822, 0.7414], ["O", 0.3473, 0.1733, 0.5922], ["O", 0.428, 0.2644, 0.8474], ["Ba", 0.2732, 0.5052, 0.7945], ["Ba", 0.6991, 0.8407, 0.8228], ["O", 0.0043, 0.4949, 0.9648], ["O", 0.3769, 0.7441, 0.8526], ["O", 0.4909, 0.439, 0.7906], ["O", 0.4943, 0.5095, 0.9653], ["O", 0.6811, 0.561, 0.836], ["Ga", 0.2483, 0.0953, 0.8457], ["O", 0.6089, 0.1737, 0.9095], ["O", 0.8454, 0.1604, 0.8337], ["Ga", 0.7774, 0.6083, 0.8696], ["Ga", 0.366, 0.7846, 0.7033], ["O", 0.3535, 0.1177, 0.7856], ["O", 0.4857, 0.2725, 0.7369], ["O", 0.3322, 0.4804, 0.6751], ["O", 0.193, 0.0432, 0.8825], ["O", 0.7206, 0.0381, 0.6428], ["Ga", 0.992, 0.9545, 0.8854], ["Ga", 0.3446, 0.0732, 0.6707], ["O", 0.4489, 0.0714, 0.641], ["Ba", 0.8892, 0.898, 0.6351], ["O", 0.9369, 0.6575, 0.6426], ["Ga", 0.3883, 0.065, 0.7333], ["O", 0.8513, 0.876, 0.7836], ["O", 0.4093, 0.2561, 0.6831], ["O", 0.0039, 0.0049, 0.5927], ["Ba", 0.4258, 0.2719, 0.9195], ["Ga", 0.4086, 0.8158, 0.7666], ["Ba", 0.8232, 0.375, 0.6448], ["O", 0.6158, 0.5575, 0.7024], ["Ba", 0.9773, 0.4811, 0.7363], ["O", 0.2222, 0.2924, 0.7598], ["Ga", 0.5239, 0.1167, 0.7908], ["O", 0.3425, 0.6766, 0.9669], ["O", 0.0184, 0.3382, 0.6928], ["Ba", 0.001, 0.1938, 0.934], ["O", 0.5244, 0.0186, 0.5923], ["Ba", 0.677, 0.7165, 0.9278], ["O", 0.6448, 0.5102, 0.8972], ["O", 0.2133, 0.6833, 0.6795], ["Ba", 0.0863, 0.8697, 0.778], ["O", 0.8468, 0.6829, 0.9652], ["O", 0.5687, 0.3733, 0.6342], ["Ba", 0.2697, 0.2805, 0.6335], ["Ba", 0.1932, 0.2329, 0.7097], ["Ba", 0.1757, 0.774, 0.8842], ["O", 0.6705, 0.3229, 0.5909], ["Ba", 0.6211, 0.1398, 0.8596], ["O", 0.2912, 0.7255, 0.7365], ["Ga", 0.5771, 0.368, 0.7023], ["O", 0.6524, 0.2899, 0.8074], ["O", 0.6564, 0.8555, 0.9664], ["O", 0.6494, 0.3185, 0.9657], ["O", 0.2434, 0.9214, 0.8387], ["Ba", 0.9291, 0.4457, 0.824], ["O", 0.832, 0.8062, 0.8688], ["Ba", 0.4188, 0.8121, 0.6351], ["Ga", 0.164, 0.4904, 0.6746], ["Ba", 0.8253, 0.444, 0.9277], ["O", 0.1694, 0.8388, 0.966], ["Ga", 0.9933, 0.679, 0.6082], ["O", 0.6181, 0.6695, 0.6436], ["Ga", 0.0169, 0.2027, 0.8505], ["O", 0.1002, 0.1111, 0.8301], ["O", 0.1571, 0.8205, 0.5924], ["O", 0.166, 0.3404, 0.59], ["Ga", 0.5572, 0.3851, 0.8206], ["O", 0.1974, 0.9999, 0.7303], ["O", 0.5302, 0.9849, 0.8137], ["O", 0.1862, 0.3491, 0.9678], ["O", 0.9988, 0.5144, 0.5908], ["O", 0.1089, 0.4526, 0.6386], ["Ga", 0.7023, 0.0348, 0.6064], ["O", 0.9751, 0.8453, 0.917], ["Ga", 0.1533, 0.4914, 0.6039], ["O", 0.0068, 0.4002, 0.78], ["Ga", 0.5271, 0.6171, 0.6779], ["O", 0.0001, 0.0012, 0.9673], ["Ba", 0.7086, 0.0897, 0.6932], ["O", 0.5139, 0.7382, 0.7778], ["O", 0.335, 0.1525, 0.9652], ["Ga", 0.3484, 0.8411, 0.825], ["Ga", 0.5075, 0.2013, 0.6121], ["O", 0.8167, 0.1666, 0.9667], ["O", 0.7231, 0.3321, 0.6958], ["O", 0.14, 0.3972, 0.8452], ["O", 0.4942, 0.5051, 0.5913], ["Ba", 0.6835, 0.6583, 0.7551], ["Ba", 0.3859, 0.5128, 0.8669], ["O", 0.2584, 0.7548, 0.7927], ["Ga", 0.0173, 0.851, 0.9525], ["O", 0.5049, 0.0187, 0.756], ["Ba", 0.0328, 0.7819, 0.6961], ["O", 0.6718, 0.8572, 0.5925], ["O", 0.3164, 0.6559, 0.5913], ["O", 0.9644, 0.1128, 0.8845], ["O", 0.5298, 0.7901, 0.6892], ["O", 0.3319, 0.4907, 0.9156], ["O", 0.1532, 0.0218, 0.6647], ["Ba", 0.5472, 0.0377, 0.9503], ["O", 0.9298, 0.5739, 0.8729], ["Ga", 0.3307, 0.5157, 0.9514], ["Ga", 0.629, 0.548, 0.6179], ["Ga", 0.3814, 0.2824, 0.7684], ["O", 0.848, 0.1893, 0.59], ["O", 0.4126, 0.9868, 0.6984]]}, "structure_after_r2scan": {"lattice_angstrom": [[9.228, 5.328, 0.0], [-9.228, 5.328, 0.0], [0.0, 0.0, 49.097]], "sites_fractional": [["Si", 0.9979, 0.5016, 0.5561], ["Si", 0.1648, 0.8322, 0.5589], ["Si", 0.0009, 0.0016, 0.5604], ["Si", 0.1678, 0.3317, 0.5566], ["Si", 0.3313, 0.6649, 0.5578], ["Si", 0.3352, 0.167, 0.5586], ["Si", 0.4977, 0.4993, 0.5583], ["Si", 0.6682, 0.8366, 0.5589], ["Si", 0.5037, 0.0017, 0.5581], ["Si", 0.6664, 0.3298, 0.5579], ["Si", 0.8275, 0.6651, 0.5582], ["Si", 0.8381, 0.1722, 0.557], ["C", 0.1663, 0.6675, 0.5449], ["C", 0.3337, 0.9986, 0.5465], ["C", 0.1679, 0.1652, 0.5457], ["C", 0.3335, 0.5002, 0.5448], ["C", 0.4992, 0.8325, 0.5461], ["C", 0.5008, 0.3338, 0.5455], ["C", 0.6648, 0.668, 0.5461], ["C", 0.835, 0.0019, 0.5457], ["C", 0.668, 0.1663, 0.5444], ["C", 0.8308, 0.5, 0.5454], ["C", 0.9975, 0.8321, 0.5465], ["C", 0.0025, 0.337, 0.5445], ["Si", 0.1667, 0.667, 0.5067], ["Si", 0.3333, 0.9995, 0.5074], ["Si", 0.1668, 0.166, 0.5072], ["Si", 0.3336, 0.5, 0.5067], ["Si", 0.4999, 0.8332, 0.5072], ["Si", 0.4999, 0.3333, 0.5071], ["Si", 0.6665, 0.6673, 0.5072], ["Si", 0.8337, 0.0, 0.5073], ["Si", 0.6665, 0.1662, 0.5066], ["Si", 0.8326, 0.5, 0.5067], ["Si", 0.9993, 0.8331, 0.5075], ["Si", 0.0004, 0.334, 0.5064], ["C", 0.1667, 0.5, 0.4942], ["C", 0.3333, 0.8333, 0.4942], ["C", 0.1667, 1.0, 0.4942], ["C", 0.3333, 0.3333, 0.4942], ["C", 0.5, 0.6667, 0.4942], ["C", 0.5, 0.1667, 0.4942], ["C", 0.6667, 0.5, 0.4942], ["C", 0.8333, 0.8333, 0.4942], ["C", 0.6667, 1.0, 0.4942], ["C", 0.8333, 0.3333, 0.4942], ["C", 0.0, 0.6667, 0.4942], ["C", 0.0, 0.1667, 0.4942], ["Si", 0.1667, 0.5, 0.4556], ["Si", 0.3333, 0.8333, 0.4556], ["Si", 0.1667, 1.0, 0.4556], ["Si", 0.3333, 0.3333, 0.4556], ["Si", 0.5, 0.6667, 0.4556], ["Si", 0.5, 0.1667, 0.4556], ["Si", 0.6667, 0.5, 0.4556], ["Si", 0.8333, 0.8333, 0.4556], ["Si", 0.6667, 1.0, 0.4556], ["Si", 0.8333, 0.3333, 0.4556], ["Si", 0.0, 0.6667, 0.4556], ["Si", 0.0, 0.1667, 0.4556], ["C", 0.1667, 0.6667, 0.4428], ["C", 0.3333, 0.0, 0.4428], ["C", 0.1667, 0.1667, 0.4428], ["C", 0.3333, 0.5, 0.4428], ["C", 0.5, 0.8333, 0.4428], ["C", 0.5, 0.3333, 0.4428], ["C", 0.6667, 0.6667, 0.4428], ["C", 0.8333, 0.0, 0.4428], ["C", 0.6667, 0.1667, 0.4428], ["C", 0.8333, 0.5, 0.4428], ["C", 0.0, 0.8333, 0.4428], ["C", 0.0, 0.3333, 0.4428], ["Si", 0.1667, 0.6667, 0.4043], ["Si", 0.3333, 0.0, 0.4043], ["Si", 0.1667, 0.1667, 0.4043], ["Si", 0.3333, 0.5, 0.4043], ["Si", 0.5, 0.8333, 0.4043], ["Si", 0.5, 0.3333, 0.4043], ["Si", 0.6667, 0.6667, 0.4043], ["Si", 0.8333, 0.0, 0.4043], ["Si", 0.6667, 0.1667, 0.4043], ["Si", 0.8333, 0.5, 0.4043], ["Si", 0.0, 0.8333, 0.4043], ["Si", 0.0, 0.3333, 0.4043], ["C", 1.0, 0.5, 0.3916], ["C", 0.1667, 0.8333, 0.3916], ["C", 0.0, 0.0, 0.3916], ["C", 0.1667, 0.3333, 0.3916], ["C", 0.3333, 0.6667, 0.3916], ["C", 0.3333, 0.1667, 0.3916], ["C", 0.5, 0.5, 0.3916], ["C", 0.6667, 0.8333, 0.3916], ["C", 0.5, 1.0, 0.3916], ["C", 0.6667, 0.3333, 0.3916], ["C", 0.8333, 0.6667, 0.3916], ["C", 0.8333, 0.1667, 0.3916], ["Si", 1.0, 0.5, 0.353], ["Si", 0.1667, 0.8333, 0.353], ["Si", 0.0, 0.0, 0.353], ["Si", 0.1667, 0.3333, 0.353], ["Si", 0.3333, 0.6667, 0.353], ["Si", 0.3333, 0.1667, 0.353], ["Si", 0.5, 0.5, 0.353], ["Si", 0.6667, 0.8333, 0.353], ["Si", 0.5, 1.0, 0.353], ["Si", 0.6667, 0.3333, 0.353], ["Si", 0.8333, 0.6667, 0.353], ["Si", 0.8333, 0.1667, 0.353], ["C", 0.1667, 0.6667, 0.3402], ["C", 0.3333, 0.0, 0.3402], ["C", 0.1667, 0.1667, 0.3402], ["C", 0.3333, 0.5, 0.3402], ["C", 0.5, 0.8333, 0.3402], ["C", 0.5, 0.3333, 0.3402], ["C", 0.6667, 0.6667, 0.3402], ["C", 0.8333, 0.0, 0.3402], ["C", 0.6667, 0.1667, 0.3402], ["C", 0.8333, 0.5, 0.3402], ["C", 0.0, 0.8333, 0.3402], ["C", 0.0, 0.3333, 0.3402], ["H", 0.1667, 0.6667, 0.3184], ["H", 0.3333, 0.0, 0.3184], ["H", 0.1667, 0.1667, 0.3184], ["H", 0.3333, 0.5, 0.3184], ["H", 0.5, 0.8333, 0.3184], ["H", 0.5, 0.3333, 0.3184], ["H", 0.6667, 0.6667, 0.3184], ["H", 0.8333, 0.0, 0.3184], ["H", 0.6667, 0.1667, 0.3184], ["H", 0.8333, 0.5, 0.3184], ["H", 0.0, 0.8333, 0.3184], ["H", 0.0, 0.3333, 0.3184], ["Si", 0.0004, 0.4977, 0.9973], ["Si", 0.1667, 0.8306, 0.9999], ["Si", 0.9996, 0.0017, 0.0002], ["Si", 0.1685, 0.3345, 0.0013], ["Si", 0.3314, 0.6675, 0.0], ["Si", 0.3331, 0.167, 0.9982], ["Si", 0.5003, 0.5016, 0.9992], ["Si", 0.6679, 0.8385, 0.9987], ["Si", 0.4983, 0.9995, 0.0105], ["Si", 0.6614, 0.333, 0.9982], ["Si", 0.8336, 0.6664, 0.9993], ["Si", 0.833, 0.167, 0.9993], ["C", 0.1654, 0.6655, 0.0124], ["C", 0.3308, 0.9995, 0.0133], ["C", 0.1672, 0.1664, 0.0126], ["C", 0.3351, 0.503, 0.0131], ["C", 0.4992, 0.8323, 0.0135], ["C", 0.498, 0.3342, 0.0122], ["C", 0.6673, 0.669, 0.0116], ["C", 0.8335, 0.0014, 0.0127], ["C", 0.6663, 0.1684, 0.0131], ["C", 0.8321, 0.4982, 0.0113], ["C", 0.0006, 0.8337, 0.0125], ["C", 0.9995, 0.3329, 0.0125], ["Si", 0.1654, 0.6654, 0.0508], ["Si", 0.3315, 0.9999, 0.0522], ["Si", 0.1669, 0.1669, 0.051], ["Si", 0.3335, 0.5003, 0.0512], ["Si", 0.4998, 0.8316, 0.0523], ["Si", 0.4995, 0.3342, 0.0506], ["Si", 0.6672, 0.667, 0.0505], ["Si", 0.834, 0.0003, 0.0509], ["Si", 0.668, 0.1685, 0.052], ["Si", 0.833, 0.4999, 0.0502], ["Si", 0.9996, 0.8328, 0.051], ["Si", 1.0, 0.3332, 0.0508], ["C", 0.1667, 0.5, 0.064], ["C", 0.3333, 0.8333, 0.064], ["C", 0.1667, 1.0, 0.064], ["C", 0.3333, 0.3333, 0.064], ["C", 0.5, 0.6667, 0.064], ["C", 0.5, 0.1667, 0.064], ["C", 0.6667, 0.5, 0.064], ["C", 0.8333, 0.8333, 0.064], ["C", 0.6667, 1.0, 0.064], ["C", 0.8333, 0.3333, 0.064], ["C", 0.0, 0.6667, 0.064], ["C", 0.0, 0.1667, 0.064], ["Si", 0.1667, 0.5, 0.1026], ["Si", 0.3333, 0.8333, 0.1026], ["Si", 0.1667, 1.0, 0.1026], ["Si", 0.3333, 0.3333, 0.1026], ["Si", 0.5, 0.6667, 0.1026], ["Si", 0.5, 0.1667, 0.1026], ["Si", 0.6667, 0.5, 0.1026], ["Si", 0.8333, 0.8333, 0.1026], ["Si", 0.6667, 1.0, 0.1026], ["Si", 0.8333, 0.3333, 0.1026], ["Si", 0.0, 0.6667, 0.1026], ["Si", 0.0, 0.1667, 0.1026], ["C", 0.1667, 0.6667, 0.1154], ["C", 0.3333, 0.0, 0.1154], ["C", 0.1667, 0.1667, 0.1154], ["C", 0.3333, 0.5, 0.1154], ["C", 0.5, 0.8333, 0.1154], ["C", 0.5, 0.3333, 0.1154], ["C", 0.6667, 0.6667, 0.1154], ["C", 0.8333, 0.0, 0.1154], ["C", 0.6667, 0.1667, 0.1154], ["C", 0.8333, 0.5, 0.1154], ["C", 0.0, 0.8333, 0.1154], ["C", 0.0, 0.3333, 0.1154], ["Si", 0.1667, 0.6667, 0.1539], ["Si", 0.3333, 0.0, 0.1539], ["Si", 0.1667, 0.1667, 0.1539], ["Si", 0.3333, 0.5, 0.1539], ["Si", 0.5, 0.8333, 0.1539], ["Si", 0.5, 0.3333, 0.1539], ["Si", 0.6667, 0.6667, 0.1539], ["Si", 0.8333, 0.0, 0.1539], ["Si", 0.6667, 0.1667, 0.1539], ["Si", 0.8333, 0.5, 0.1539], ["Si", 0.0, 0.8333, 0.1539], ["Si", 0.0, 0.3333, 0.1539], ["C", 1.0, 0.5, 0.1666], ["C", 0.1667, 0.8333, 0.1666], ["C", 0.0, 0.0, 0.1666], ["C", 0.1667, 0.3333, 0.1666], ["C", 0.3333, 0.6667, 0.1666], ["C", 0.3333, 0.1667, 0.1666], ["C", 0.5, 0.5, 0.1666], ["C", 0.6667, 0.8333, 0.1666], ["C", 0.5, 1.0, 0.1666], ["C", 0.6667, 0.3333, 0.1666], ["C", 0.8333, 0.6667, 0.1666], ["C", 0.8333, 0.1667, 0.1666], ["Si", 1.0, 0.5, 0.2051], ["Si", 0.1667, 0.8333, 0.2051], ["Si", 0.0, 0.0, 0.2051], ["Si", 0.1667, 0.3333, 0.2051], ["Si", 0.3333, 0.6667, 0.2051], ["Si", 0.3333, 0.1667, 0.2051], ["Si", 0.5, 0.5, 0.2051], ["Si", 0.6667, 0.8333, 0.2051], ["Si", 0.5, 1.0, 0.2051], ["Si", 0.6667, 0.3333, 0.2051], ["Si", 0.8333, 0.6667, 0.2051], ["Si", 0.8333, 0.1667, 0.2051], ["C", 0.1667, 0.6667, 0.218], ["C", 0.3333, 0.0, 0.218], ["C", 0.1667, 0.1667, 0.218], ["C", 0.3333, 0.5, 0.218], ["C", 0.5, 0.8333, 0.218], ["C", 0.5, 0.3333, 0.218], ["C", 0.6667, 0.6667, 0.218], ["C", 0.8333, 0.0, 0.218], ["C", 0.6667, 0.1667, 0.218], ["C", 0.8333, 0.5, 0.218], ["C", 0.0, 0.8333, 0.218], ["C", 0.0, 0.3333, 0.218], ["H", 0.1667, 0.6667, 0.2398], ["H", 0.3333, 0.0, 0.2398], ["H", 0.1667, 0.1667, 0.2398], ["H", 0.3333, 0.5, 0.2398], ["H", 0.5, 0.8333, 0.2398], ["H", 0.5, 0.3333, 0.2398], ["H", 0.6667, 0.6667, 0.2398], ["H", 0.8333, 0.0, 0.2398], ["H", 0.6667, 0.1667, 0.2398], ["H", 0.8333, 0.5, 0.2398], ["H", 0.0, 0.8333, 0.2398], ["H", 0.0, 0.3333, 0.2398], ["Ba", 0.9778, 0.1259, 0.7859], ["O", 0.8163, 0.651, 0.593], ["O", 0.9302, 0.657, 0.7416], ["O", 0.3462, 0.1673, 0.5919], ["O", 0.4231, 0.2387, 0.8472], ["Ba", 0.2759, 0.4825, 0.7945], ["Ba", 0.6994, 0.824, 0.8224], ["O", 0.0055, 0.4932, 0.9648], ["O", 0.3769, 0.7264, 0.8536], ["O", 0.4918, 0.4158, 0.7901], ["O", 0.4943, 0.5068, 0.9654], ["O", 0.6586, 0.5397, 0.8378], ["Ga", 0.2447, 0.0693, 0.8456], ["O", 0.61, 0.164, 0.9093], ["O", 0.8442, 0.1363, 0.8343], ["Ga", 0.769, 0.5912, 0.87], ["Ga", 0.3706, 0.7654, 0.703], ["O", 0.3531, 0.0968, 0.7865], ["O", 0.4898, 0.2501, 0.7369], ["O", 0.3344, 0.4614, 0.6737], ["O", 0.1914, 0.0168, 0.8823], ["O", 0.7217, 0.0274, 0.6422], ["Ga", 0.9921, 0.9357, 0.886], ["Ga", 0.3446, 0.0545, 0.6703], ["O", 0.4465, 0.0562, 0.6403], ["Ba", 0.8856, 0.8833, 0.6344], ["O", 0.9397, 0.6454, 0.6424], ["Ga", 0.3923, 0.0432, 0.7327], ["O", 0.8544, 0.856, 0.7823], ["O", 0.4101, 0.2355, 0.6835], ["O", 0.0049, 0.0053, 0.593], ["Ba", 0.4292, 0.2705, 0.9221], ["Ga", 0.412, 0.7949, 0.7668], ["Ba", 0.8213, 0.3628, 0.6432], ["O", 0.6164, 0.5363, 0.7024], ["Ba", 0.9838, 0.4602, 0.7361], ["O", 0.2246, 0.2703, 0.7593], ["Ga", 0.5236, 0.0966, 0.7916], ["O", 0.3418, 0.6729, 0.9667], ["O", 0.0235, 0.3162, 0.6925], ["Ba", 0.0022, 0.2001, 0.9338], ["O", 0.5257, 0.0145, 0.5921], ["Ba", 0.681, 0.7157, 0.9288], ["O", 0.6405, 0.5049, 0.8986], ["O", 0.2156, 0.6627, 0.6798], ["Ba", 0.0898, 0.8462, 0.7779], ["O", 0.846, 0.6794, 0.9656], ["O", 0.5621, 0.3581, 0.6342], ["Ba", 0.2555, 0.2563, 0.6321], ["Ba", 0.1933, 0.209, 0.7093], ["Ba", 0.1676, 0.7517, 0.8843], ["O", 0.6686, 0.3195, 0.591], ["Ba", 0.6197, 0.1225, 0.8601], ["O", 0.2977, 0.7058, 0.7365], ["Ga", 0.5793, 0.3471, 0.702], ["O", 0.6513, 0.2706, 0.8085], ["O", 0.6556, 0.8529, 0.9664], ["O", 0.646, 0.314, 0.9657], ["O", 0.235, 0.8939, 0.8378], ["Ba", 0.9296, 0.4219, 0.8243], ["O", 0.832, 0.7909, 0.8686], ["Ba", 0.4312, 0.8005, 0.6352], ["Ga", 0.166, 0.4705, 0.6741], ["Ba", 0.8246, 0.4399, 0.9287], ["O", 0.1703, 0.8365, 0.9665], ["Ga", 0.994, 0.6722, 0.6079], ["O", 0.6224, 0.6553, 0.6437], ["Ga", 0.0159, 0.1796, 0.851], ["O", 0.0956, 0.0853, 0.8305], ["O", 0.1544, 0.8182, 0.5924], ["O", 0.1658, 0.3364, 0.5898], ["Ga", 0.552, 0.3631, 0.8211], ["O", 0.2014, 0.9775, 0.7307], ["O", 0.5284, 0.9641, 0.8143], ["O", 0.1858, 0.3435, 0.9681], ["O", 0.9993, 0.5089, 0.5908], ["O", 0.1062, 0.4377, 0.6384], ["Ga", 0.704, 0.0291, 0.6058], ["O", 0.9741, 0.8231, 0.917], ["Ga", 0.1535, 0.4862, 0.6039], ["O", 0.0081, 0.3771, 0.78], ["Ga", 0.5291, 0.5964, 0.6776], ["O", 0.9978, 0.9966, 0.9665], ["Ba", 0.7173, 0.0764, 0.6927], ["O", 0.5164, 0.7166, 0.7783], ["O", 0.3332, 0.1486, 0.9659], ["Ga", 0.347, 0.8189, 0.8254], ["Ga", 0.5046, 0.1883, 0.6115], ["O", 0.8156, 0.1641, 0.9667], ["O", 0.7269, 0.3143, 0.6951], ["O", 0.1386, 0.3738, 0.8448], ["O", 0.4917, 0.5011, 0.5914], ["Ba", 0.6839, 0.6328, 0.7553], ["Ba", 0.3856, 0.4958, 0.8677], ["O", 0.2611, 0.731, 0.7928], ["Ga", 0.0176, 0.8456, 0.9528], ["O", 0.5053, 0.998, 0.7566], ["Ba", 0.0342, 0.7593, 0.6957], ["O", 0.6707, 0.8508, 0.5926], ["O", 0.3146, 0.6524, 0.5915], ["O", 0.9696, 0.0968, 0.8858], ["O", 0.5342, 0.7708, 0.689], ["O", 0.3215, 0.4737, 0.9162], ["O", 0.1516, 0.0022, 0.6656], ["Ba", 0.5469, 0.0281, 0.9503], ["O", 0.9179, 0.5508, 0.8721], ["Ga", 0.3295, 0.5102, 0.9519], ["Ga", 0.6249, 0.5319, 0.6174], ["Ga", 0.3828, 0.2588, 0.768], ["O", 0.8475, 0.1873, 0.5902], ["O", 0.4159, 0.9665, 0.6977]]}, "definitions": "The barrier for holes is the channel's valence edge less the insulator's, and that for electrons is the insulator's conduction edge less the channel's. By our own rule, the glass's valence edge passes over one filled level for every 20 anions, which in oxides usually puts it 0.2 to 0.7 eV under the highest, and with nitrogen can put it further. Its conduction edge passes over up to as many empty levels that are spread over fewer than ten atoms.", "run_times": ["r²SCAN and HSE06 on the channel's crystal (8 atoms): 8 s on 16 vCPUs (Intel Xeon).", "melt, quench and vibrations of the glass with PET-MAD, 6 runs (108 atoms): 1,733 to 1,853 s each on 4 vCPUs (AMD EPYC).", "r²SCAN relaxation of the glass in the DFT code, 6 runs (108 atoms): 305 to 753 s each on 16 vCPUs (AMD EPYC, Intel Xeon).", "levels of the glass in the DFT code, once with HSE06 and twice with dielectric-dependent PBE0, 6 runs (108 atoms): 420 to 962 s each on 16 vCPUs (AMD EPYC, Intel Xeon).", "melt and quench of the insulator on the channel with PET-MAD, 10 runs (279 atoms): 776 to 3,261 s each on 16 vCPUs (AMD EPYC, Intel Xeon).", "r²SCAN relaxation of the stack in the DFT code, 10 runs (375 atoms): 189 to 953 s each on 16 vCPUs (AMD EPYC, Intel Xeon)."]}